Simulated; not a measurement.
{"formula": "SmRh4B4", "space_group": "P4_2/nmc", "property": "Raman spectrum", "method": {"name": "harmonic modes at Γ, from force constants by perturbation theory in r²SCAN", "program": "Our DFT code, with our own scripts for the modes and their symmetries", "known_error": "In our tests on 8 metals, half of 23 measured Raman lines were met within 2.1%, but three were 13 to 15% off."}, "notes": ["Only a few kinds of bond are examined in naming a mode's motion, so it may also stretch others.", "The lines' areas aren't calculated.", "The k-points can move a metal's low modes far: in our tests a denser mesh raised one by half in one metal, and made a large imaginary one real in another.", "Our tests of these vibrations against measurement had no crystal with a partly filled 4f shell in the core.", "The remaining notes are on the crystal's structure and ground state.", "A real form can lie above another if it is made at high pressure or temperature. DFT can also misrank two forms, as r²SCAN puts rutile above anatase, and hcp Co above bcc.", "Sm is calculated as trivalent, with its 4f electrons held in the core, so their moment and levels are left out. Its PAW file is pslibrary's, regenerated with an added f projector that was set by agreement with VASP."], "caution": "Some of these results are doubtful; see the notes after them.", "values": {"lines_allowed_by_symmetry": 18, "strongest_line_cm-1": null, "strongest_line_percent_of_area": null, "strongest_line_efficiency_1e-9_per_cm_per_sr": null, "total_efficiency_1e-9_per_cm_per_sr": null, "lines": [{"frequency_cm-1": 76, "symmetry": "Eg", "kinetic_energy_and_motion": "Rh 48%, Sm 47%"}, {"frequency_cm-1": 116, "symmetry": "Eg", "kinetic_energy_and_motion": "Rh 70%, Sm 28%"}, {"frequency_cm-1": 119, "symmetry": "B1g", "kinetic_energy_and_motion": "Sm 72%, Rh 28%"}, {"frequency_cm-1": 127, "symmetry": "Eg", "kinetic_energy_and_motion": "Rh 79%, Sm 18%"}, {"frequency_cm-1": 142, "symmetry": "B2g", "kinetic_energy_and_motion": "Rh 99%"}, {"frequency_cm-1": 158, "symmetry": "B1g", "kinetic_energy_and_motion": "Rh 73%, Sm 26%"}, {"frequency_cm-1": 167, "symmetry": "A1g", "kinetic_energy_and_motion": "Rh 94%"}, {"frequency_cm-1": 169, "symmetry": "Eg", "kinetic_energy_and_motion": "Rh 90%"}, {"frequency_cm-1": 284, "symmetry": "B1g", "kinetic_energy_and_motion": "Rh 97%"}, {"frequency_cm-1": 288, "symmetry": "A1g", "kinetic_energy_and_motion": "Rh 98%"}, {"frequency_cm-1": 322, "symmetry": "Eg", "kinetic_energy_and_motion": "B 91%; stretches Rh–B"}, {"frequency_cm-1": 421, "symmetry": "A1g", "kinetic_energy_and_motion": "B 94%; shifts B₂ groups"}, {"frequency_cm-1": 447, "symmetry": "B2g", "kinetic_energy_and_motion": "B 99%; turns B₂ groups"}, {"frequency_cm-1": 449, "symmetry": "Eg", "kinetic_energy_and_motion": "B 97%; shifts B₂ groups"}, {"frequency_cm-1": 461, "symmetry": "B1g", "kinetic_energy_and_motion": "B 98%; shifts B₂ groups"}, {"frequency_cm-1": 474, "symmetry": "Eg", "kinetic_energy_and_motion": "B 99%; shifts B₂ groups"}, {"frequency_cm-1": 667, "symmetry": "B1g", "kinetic_energy_and_motion": "B 99%; stretches B–B"}, {"frequency_cm-1": 702, "symmetry": "A1g", "kinetic_energy_and_motion": "B 98%; stretches B–B"}], "optical_modes_by_where_symmetry_allows_them": {"Raman": "4A1g + 5B1g + 2B2g + 7Eg", "infrared": "4A2u + 6Eu", "neither Raman nor infrared": "2A1u + 2A2g + 2B1u + 4B2u"}}, "structure": {"origin_choice": 2, "cell": {"a": 5.327, "c": 7.465}, "sites": [["Sm", "2a", 0.75, 0.25, 0.75], ["Rh", "8g", 0.25, 0.5017, 0.6061], ["B", "8g", 0.25, 0.0804, 0.9018]], "relaxed_in": "r²SCAN", "starting_structure": "a calculated one from the Materials Project"}, "ground_state": {"method": "r²SCAN", "program": "our DFT code", "energy_above_hull_meV_per_atom": 33, "magnetic_order_without_4f_moments": "none"}, "notes_on_the_results": {"notes": ["In r²SCAN the crystal has no gap, so any laser would be in resonance.", "A separate calculation of its harmonic spectrum, by frozen waves, found no imaginary mode at its own wavevectors.", "The remaining notes are on the crystal's structure and ground state.", "Another structure of this formula, one built by analogy with a form of SmIr₄B₄, in space group P4_2/n, lies 32 meV per atom below the crystal."]}, "run_times": {"this_property": ["Our DFT code, r²SCAN DFPT Γ-point phonons with their ground state (18 atoms, 400 k-points): 47 min on 16 vCPUs (Intel Xeon)."]}}